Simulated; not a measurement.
{"material": "amorphous Ba₄₅Zn₃₂Si₂₃ oxide", "nominal_atomic_percent": {"Ba": 20.18, "O": 55.16, "Si": 10.31, "Zn": 14.35}, "how_its_cells_were_made": "The learned potential PET-MAD-S 1.6 cooled 6 melts of about 98 atoms (starting temperature 3900 to 4300 K) at 86 to 94 K/ps, with its pressure corrected to DFT's, to 45% of their starting temperature, and then to 300 K in a few ps. VASP, in r²SCAN+rVV10 without spin, then relaxed each glass's atoms and volume at 0 K. Springs kept the hot anions from pairing. So fast a quench leaves more disorder than a real glass has, and the composition may really crystallise or unmix.", "cell": "Number 3 of 6. One cell's values scatter about the glass's.", "atoms_in_the_cell": {"Ba": 19, "O": 53, "Si": 10, "Zn": 14}, "structure": {"method": "A learned potential's quench, last relaxed in r²SCAN+rVV10 by our DFT code.", "cubic_cell_side_angstrom": 11.622, "positions_angstrom": {"Ba": [[10.29, 5.92, 8.32], [11.45, 9.66, 2.09], [1.1, 3.25, 10.88], [9.4, 7.11, 4.09], [1.81, 4.04, 6.24], [6.87, 5.0, 6.52], [6.28, 8.89, 5.61], [6.92, 0.63, 0.83], [5.15, 8.49, 10.52], [4.67, 1.68, 9.3], [8.73, 4.37, 1.0], [2.47, 0.86, 1.67], [2.27, 9.35, 4.86], [8.72, 8.25, 11.17], [5.02, 0.81, 4.52], [1.21, 5.0, 2.91], [8.97, 11.47, 4.59], [5.26, 6.26, 2.75], [11.0, 10.84, 8.03]], "O": [[7.51, 9.59, 8.68], [4.81, 1.68, 2.03], [3.6, 8.69, 7.2], [10.25, 5.77, 10.93], [11.62, 8.45, 4.37], [2.68, 1.21, 10.79], [10.68, 2.06, 5.09], [8.25, 0.39, 7.81], [3.24, 1.75, 6.3], [5.45, 6.59, 5.31], [1.46, 2.59, 3.83], [7.88, 7.27, 7.31], [3.83, 7.53, 1.0], [8.89, 9.5, 6.35], [3.96, 10.52, 9.16], [11.3, 5.31, 5.24], [11.34, 0.72, 2.95], [4.98, 10.89, 6.64], [11.11, 3.0, 1.5], [3.78, 4.19, 1.73], [8.67, 2.18, 11.11], [2.36, 10.96, 7.08], [11.34, 8.04, 0.11], [6.35, 3.77, 2.51], [2.11, 10.04, 0.44], [0.9, 7.04, 7.47], [7.29, 1.89, 5.3], [10.87, 1.47, 9.67], [2.55, 7.41, 9.95], [7.05, 8.06, 3.21], [1.12, 9.84, 9.38], [9.04, 11.24, 10.18], [0.83, 1.52, 7.42], [3.44, 5.48, 7.5], [8.89, 1.77, 2.49], [6.47, 0.06, 9.93], [2.4, 6.62, 4.72], [3.16, 4.73, 10.26], [8.97, 9.58, 2.27], [1.09, 5.75, 0.45], [6.84, 10.7, 3.38], [1.14, 0.34, 5.12], [10.53, 6.27, 1.88], [9.84, 8.49, 8.7], [8.5, 4.62, 4.36], [6.1, 4.04, 8.82], [6.92, 6.29, 11.27], [6.66, 9.52, 0.92], [10.43, 0.57, 0.57], [9.46, 3.47, 7.28], [0.62, 4.25, 8.57], [5.7, 3.12, 0.03], [3.46, 10.45, 3.03]], "Si": [[1.96, 0.83, 6.52], [9.73, 1.06, 10.73], [8.59, 8.67, 7.71], [10.38, 1.62, 1.86], [5.08, 3.22, 1.56], [0.34, 1.55, 4.27], [7.72, 11.2, 9.1], [7.33, 9.45, 2.42], [3.84, 10.29, 7.58], [11.23, 6.42, 0.42]], "Zn": [[8.26, 2.05, 6.94], [1.91, 8.41, 8.32], [1.37, 8.62, 10.92], [2.31, 11.08, 10.26], [3.74, 6.7, 6.09], [7.68, 3.0, 3.75], [11.06, 2.71, 8.15], [4.46, 4.88, 8.92], [6.3, 4.66, 10.65], [10.01, 3.91, 5.34], [2.96, 6.15, 11.56], [3.42, 9.22, 1.66], [1.92, 5.78, 8.85], [0.61, 6.98, 5.54]]}}, "density": {"method": "The volume that VASP's r²SCAN+rVV10 gave after the learned potential's quench.", "known_error": "It was 4% from the measured density (root mean square) in 45 oxide glasses and dense films.", "g_per_cm3": 4.92}, "thermal_conductivity": {"method": "Calculated by the harmonic theory of Allen and Feldman, in r²SCAN+rVV10 without spin, by our plane-wave PAW DFT code. That relaxed the cell's atoms again at its volume, to 0.003 eV/Å, and found its force constants by perturbation theory, at 500 eV and Γ. They were interpolated to 4×4×4 wavevectors, with the long-ranged forces of the Born charges. A mode's diffusivity sums its couplings to the others by the heat flux, and we gave that sum's delta function a Gaussian's standard deviation of 0.85 meV, which is four spacings of the lower half of the modes. The modes have Bose–Einstein statistics, and the structure is frozen at every temperature. Anharmonicity, the long free paths of sound waves, any electrons' heat and a film's interfaces are left out.", "known_error": "It usually reads low, and it failed its check on films. For about 55 bulk oxide glasses at room temperature, it gave a median 0.8 of the measured value, and 0.65 to 1.1 for eight in ten. About a quarter of those were measured as diffusivities, which we multiplied by our own heat capacities. For 19 oxide and nitride films the median was 0.8 too, but that range was 0.5 to 1.6, and it predicted the changes between one laboratory's films no better than assuming none. In–Zn and In–Ga–Zn oxides read 0.45 to 0.75, and no oxide of Hf or Zr could be checked. Other temperatures are nearly unchecked, and the cold values can be much lower still, as Si₃N₄'s was at 100 K.", "cautions": ["Some of these results are doubtful; see the notes after them."], "at_300_k_w_per_m_k": 0.469, "along_x_y_and_z_at_300_k_w_per_m_k": [0.431, 0.465, 0.51], "by_temperature_w_per_m_k": {"100 K": 0.314, "150 K": 0.38, "200 K": 0.422, "250 K": 0.449, "300 K": 0.469, "400 K": 0.493, "500 K": 0.507, "600 K": 0.515}, "notes_on_the_results": {"cautions": ["In this cell, some interpolated modes away from Γ are imaginary, and are left out."]}}, "dielectric_response": {"method": "Perturbation theory in r²SCAN+rVV10 by our DFT code, on a shifted 2×2×2 mesh, with the ions' part from the harmonic modes at Γ. One soft mode can dominate that part in a cell.", "known_error": "These weren't themselves checked against measurements. In 356 oxide cells both constants were a median 2% above those of a method in VASP, whose static constant erred by about 25% against measured oxides. That one was 1.6 to 1.8 times too high for five of nine films with much La or Zr, and only 0.4 to 0.6 of the four highest measured constants, those of Nb₂O₅, SrTa₂O₆, LaLuO₃ and a bismuth borate.", "electronic_dielectric_constant": 3.28, "static_dielectric_constant": 14.7, "mean_born_charges_e": {"Ba": 2.66, "O": -2.01, "Si": 3.01, "Zn": 1.85}}, "run_times": ["r²SCAN+rVV10 relaxation, perturbation theory with a field and Allen–Feldman sums in our DFT code (96 atoms): 476 s on 16 vCPUs (AMD EPYC)."]}